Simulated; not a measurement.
{"material": "amorphous Al₅₀Si₅₀ oxide", "family": "silicate glasses and oxynitrides", "design": {"base": "Al", "second": "Si", "second_percent": 50, "third": null, "third_percent": 0, "fourth": null, "fourth_percent": 0, "nitrogen": 0}, "nominal_atomic_percent": {"Al": 18.18, "O": 63.64, "Si": 18.18}, "method": "One cell of this glass, which learned potentials quenched from the melt and DFT then relaxed. One cell's values scatter about the glass's. Springs kept the hot anions from pairing. So fast a quench leaves more disorder than a real glass has, and the composition may really crystallise or unmix. VASP then calculated the cells in r²SCAN+rVV10 at one k-point, without spin. A cell counts as relaxed if no force is over 0.15 eV/Å. A learned potential proposes how the ions follow a strain or a field, and directions in which it slides are pinned. That can leave one cell's modulus a fifth too high. The moduli are Voigt's averages, an upper bound. Neighbours are counted within 1.32 times the cation's usual distance to its three nearest anions, and their means are over the cations. The mean bond length averages each kind of bond's median. The formation energy is from the elements' crystals and molecules, whose runs had their own cutoff and k-meshes, with no correction. The electrons' responses are plain r²SCAN's. The spectrum is of independent electrons on a finer mesh, with the empty bands raised by HSE06's shift. Tauc's line is fitted where α is 30,000 to 200,000 per cm, and no gap is given where it ends well below the cells' lowest transitions. The index is at 633 nm, from ε∞ in a finite field, with that spectrum's dispersion.", "check_against_measurements": {"summary": "Against measurements on dense films and bulk glasses of oxides and oxynitrides, this method's mean error, and its root-mean-square error in a change, were: density 1% low and 5% (45 cases); Young's modulus 18% low and 21% (29 cases); index 1% high and 3% (34 cases); dielectric constant κ 3% low and 37% (76 cases); Tauc gap 13% low and 23% (31 cases, and 1 with no value). Over amorphous materials of all sorts, they were 1% high and 2% for 50 bond lengths, and 1% high and 13% for 53 coordination numbers. No formation energy or thermal conductivity was compared.", "properties": {"density": {"bar": "met", "least_change_taken_as_resolved": "12%"}, "Young's modulus": {"bar": "missed, with an error in a change of 21% (23% among films), against a bar of 11% and 64% for predicting no change", "least_change_taken_as_resolved": "26%"}, "refractive index": {"bar": "missed, with an error in a change of 4.1% among films, against a bar of 3.5% and 19% for predicting no change", "least_change_taken_as_resolved": "7%"}, "dielectric constant κ": {"bar": "missed, with an error in a change of 37% (45% among films), against a bar of 15% and 90% for predicting no change", "least_change_taken_as_resolved": "57%"}, "Tauc gap": {"bar": "missed, with an error in a change of 23%, against a bar of 9% and 39% for predicting no change", "least_change_taken_as_resolved": "26%"}, "mean bond length": {"bar": "missed, with an error in a change of 2.7% among films, against a bar of 2% and 22% for predicting no change", "least_change_taken_as_resolved": "4%"}, "mean coordination number": {"bar": "missed, with an error in a change of 13% (15% among films), against a bar of 10% and 69% for predicting no change", "least_change_taken_as_resolved": "17%"}}}, "atoms_in_the_cell": {"Al": 18, "O": 63, "Si": 18}, "density_g_per_cm3": 2.605, "youngs_modulus_gpa": 97.138, "mean_coordination": 4.222, "mean_bond_length_angstrom": 1.72, "formation_energy_ev_per_atom": -3.037, "bulk_modulus_gpa": 68.466, "shear_modulus_gpa": 38.439, "failures": [], "structure_from_the_learned_potential": {"cubic_cell_side_angstrom": 10.866, "positions_angstrom": {"Al": [[0.081, 7.362, 10.7], [4.421, 4.924, 8.267], [3.971, 2.574, 2.912], [10.059, 2.214, 7.898], [4.985, 10.414, 9.779], [1.405, 10.127, 6.386], [9.735, 5.141, 9.695], [4.717, 6.164, 5.705], [1.359, 1.934, 0.999], [2.335, 7.38, 4.897], [8.077, 7.99, 9.444], [2.52, 0.621, 9.237], [6.457, 0.282, 5.939], [9.11, 7.074, 2.721], [10.469, 10.541, 9.921], [5.78, 1.943, 8.724], [2.216, 0.133, 3.417], [0.728, 8.376, 2.329]], "O": [[6.694, 0.374, 8.974], [2.59, 8.915, 5.889], [1.885, 3.207, 4.889], [4.282, 7.683, 4.804], [1.782, 10.712, 7.92], [7.105, 8.395, 10.793], [5.453, 0.036, 0.48], [8.712, 7.739, 5.89], [3.213, 2.138, 6.794], [5.147, 2.381, 1.732], [4.274, 6.598, 7.405], [9.471, 0.912, 8.887], [2.947, 5.687, 5.147], [2.565, 1.519, 2.364], [1.1, 0.948, 10.304], [5.137, 7.409, 1.277], [3.191, 5.677, 0.533], [7.931, 10.763, 6.801], [3.1, 10.085, 10.275], [10.318, 7.393, 1.466], [6.841, 9.404, 2.426], [5.136, 10.002, 6.036], [3.402, 4.216, 2.98], [10.749, 1.694, 1.877], [9.308, 5.752, 3.811], [8.886, 9.533, 9.078], [2.777, 7.722, 9.198], [4.685, 4.292, 6.531], [8.196, 4.477, 10.235], [7.439, 1.069, 1.786], [0.544, 8.983, 9.677], [10.736, 9.456, 6.045], [0.944, 5.131, 3.585], [0.367, 6.926, 5.419], [6.59, 2.362, 10.518], [0.634, 5.608, 10.329], [4.585, 2.356, 4.549], [6.824, 0.433, 4.285], [10.416, 4.467, 5.786], [5.81, 4.857, 0.549], [1.657, 8.089, 0.695], [1.912, 7.798, 3.348], [4.965, 6.379, 9.65], [9.139, 10.763, 3.174], [1.789, 3.439, 0.321], [9.984, 8.34, 3.67], [8.714, 2.754, 6.891], [5.028, 8.991, 8.784], [9.898, 10.333, 0.675], [5.788, 1.839, 6.863], [3.656, 10.139, 3.799], [6.434, 6.345, 5.691], [8.374, 5.473, 7.185], [2.899, 4.578, 9.043], [0.81, 10.212, 2.582], [9.474, 6.897, 9.735], [4.238, 1.146, 9.16], [10.173, 4.024, 8.386], [7.55, 6.962, 2.102], [7.193, 7.516, 8.033], [1.689, 0.61, 5.138], [0.616, 2.056, 7.01], [5.785, 3.854, 8.904]], "Si": [[2.121, 8.814, 10.192], [7.519, 10.803, 2.958], [2.351, 4.544, 4.101], [6.106, 1.397, 0.968], [10.112, 8.223, 5.284], [8.148, 10.789, 8.363], [4.326, 7.592, 8.704], [10.265, 0.183, 2.064], [1.81, 2.048, 5.982], [4.748, 6.095, 0.429], [10.642, 5.535, 4.61], [7.603, 6.825, 6.65], [6.66, 8.106, 1.441], [4.588, 2.696, 6.093], [2.15, 4.807, 10.465], [6.676, 4.015, 10.347], [4.087, 9.286, 5.088], [9.305, 4.238, 6.917]]}}, "structure_relaxed_by_dft": {"cubic_cell_side_angstrom": 10.841, "positions_angstrom": {"Al": [[0.075, 7.348, 10.668], [4.412, 4.922, 8.242], [3.962, 2.57, 2.893], [10.034, 2.202, 7.878], [4.971, 10.401, 9.755], [1.418, 10.103, 6.378], [9.718, 5.134, 9.671], [4.712, 6.132, 5.682], [1.351, 1.931, 1.006], [2.327, 7.355, 4.893], [8.045, 7.964, 9.43], [2.513, 0.632, 9.232], [6.445, 0.292, 5.937], [9.083, 7.048, 2.712], [10.439, 10.515, 9.909], [5.766, 1.95, 8.706], [2.226, 0.12, 3.403], [0.721, 8.345, 2.324]], "O": [[6.672, 0.378, 8.951], [2.597, 8.889, 5.874], [1.873, 3.188, 4.848], [4.289, 7.653, 4.787], [1.803, 10.689, 7.908], [7.083, 8.361, 10.785], [5.456, 0.023, 0.482], [8.688, 7.738, 5.877], [3.207, 2.145, 6.77], [5.138, 2.375, 1.713], [4.269, 6.585, 7.378], [9.453, 0.903, 8.873], [2.937, 5.663, 5.132], [2.563, 1.51, 2.352], [1.088, 0.939, 10.296], [5.101, 7.406, 1.288], [3.167, 5.674, 0.527], [7.92, 10.73, 6.787], [3.097, 10.069, 10.259], [10.287, 7.358, 1.458], [6.817, 9.394, 2.438], [5.131, 9.981, 6.029], [3.395, 4.21, 2.949], [10.722, 1.692, 1.894], [9.274, 5.736, 3.814], [8.852, 9.505, 9.076], [2.765, 7.712, 9.16], [4.685, 4.288, 6.507], [8.18, 4.477, 10.207], [7.441, 1.072, 1.784], [0.533, 8.966, 9.646], [10.723, 9.44, 6.036], [0.932, 5.116, 3.558], [0.373, 6.906, 5.411], [6.579, 2.36, 10.487], [0.634, 5.604, 10.282], [4.572, 2.348, 4.526], [6.806, 0.46, 4.284], [10.406, 4.454, 5.783], [5.79, 4.855, 0.553], [1.644, 8.079, 0.692], [1.908, 7.776, 3.344], [4.947, 6.372, 9.629], [9.123, 10.729, 3.193], [1.776, 3.429, 0.318], [9.974, 8.311, 3.655], [8.68, 2.748, 6.884], [5.023, 8.984, 8.763], [9.873, 10.3, 0.688], [5.78, 1.837, 6.847], [3.671, 10.109, 3.776], [6.43, 6.317, 5.671], [8.379, 5.481, 7.185], [2.89, 4.561, 9.01], [0.815, 10.182, 2.582], [9.444, 6.885, 9.71], [4.223, 1.161, 9.15], [10.154, 3.998, 8.378], [7.506, 6.945, 2.131], [7.157, 7.502, 8.017], [1.712, 0.592, 5.119], [0.601, 2.032, 6.97], [5.769, 3.856, 8.881]], "Si": [[2.113, 8.8, 10.162], [7.507, 10.788, 2.966], [2.343, 4.532, 4.072], [6.105, 1.39, 0.962], [10.096, 8.208, 5.275], [8.127, 10.76, 8.351], [4.319, 7.584, 8.674], [10.245, 0.176, 2.078], [1.806, 2.039, 5.954], [4.724, 6.09, 0.434], [10.616, 5.514, 4.601], [7.587, 6.815, 6.635], [6.627, 8.093, 1.459], [4.585, 2.696, 6.067], [2.138, 4.795, 10.431], [6.66, 4.015, 10.326], [4.096, 9.256, 5.069], [9.285, 4.229, 6.905]]}}, "run_times": ["melt and quench on the learned potential PET-MAD-S 1.6, 6 runs (99 atoms): 3,460 to 7,322 s each on 4 vCPUs (AMD EPYC, Intel Xeon).", "r²SCAN+rVV10 relaxation in VASP, 6 runs (99 atoms): 212 to 810 s each on 16 vCPUs (AMD EPYC, Intel Xeon).", "r²SCAN response to a field in VASP, 4 runs (99 atoms): 563 to 975 s each on 16 vCPUs (AMD EPYC, Intel Xeon).", "r²SCAN+rVV10 force constants in VASP, 4 runs (99 atoms): 363 to 552 s each on 16 vCPUs (AMD EPYC, Intel Xeon).", "r²SCAN+rVV10 elastic constants in VASP, 6 runs (99 atoms): 612 to 950 s each on 16 vCPUs (AMD EPYC, Intel Xeon).", "HSE06 levels in VASP, 4 runs (99 atoms): 80 to 132 s each on 16 vCPUs (AMD EPYC, Intel Xeon).", "r²SCAN optical spectrum in VASP, 4 runs (99 atoms): 340 to 632 s each on 16 vCPUs (AMD EPYC, Intel Xeon)."]}